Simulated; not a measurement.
{"formula": "CaBi2Ta2O9", "space_group": "Cmc2_1", "property": "point defect", "of": {"defect": "Bi on Ca's site"}, "method": {"name": "r²SCAN supercell at one k-point, searched from several starting structures in PBEsol, corrected for its size, and set against HSE06's band edges", "program": "VASP 6.6.1, with our DFT code for the band edges and the permittivity, and pydefect 0.10.1 for the correction", "known_error": "This sort of defect wasn't checked systematically, but donors' levels deeper than 0.1 eV were 0.4 eV from measured ones on average, and anion vacancies' 0.6 eV; formation energies were 0.5 eV off for Schottky and Frenkel pairs, nearly all in halides, and a like calculation of neutral oxygen vacancies was 0.8 eV off."}, "notes": ["Charges from +3 to +1 were calculated, in a supercell of 112 atoms whose images lie 11.0 Å apart. There, at one mean-value k-point, away from Γ, VASP relaxed ten defect structures with PBEsol, and then, with r²SCAN, the best at each charge that the defect held. A relaxation stops, often at its first step in the second functional, once it is predicted to gain under 4 meV more in the first or 8 meV in the second, and that gain is counted. One that runs out of steps may have up to 50 meV left. The size correction (after Kumagai and Oba) uses a static permittivity of 55 to 68 by axis.", "Only the nearest neighbours are listed, so longer bonds may be left out. In such a compound of Bi and Ta, HSE06's gap may be too wide as well as too narrow, and the levels' depths err with it. The edges' error also passes into the formation energies of charged states, and of those with a shallow or localised carrier.", "The remaining notes are on the crystal's structure and ground state.", "With spin–orbit coupling a gap in r²SCAN is usually too narrow, so it needn't be nearer the real one than the gap without."], "caution": "Some of these results are doubtful; see the notes after them.", "structure": {"cell": {"a": 25.101, "b": 5.435, "c": 5.491}, "sites": [["Ca", "4a", 0, 0.2447, 0], ["Bi", "8b", 0.1989, 0.2213, 0.0418], ["Ta", "8b", 0.0815, 0.2525, 0.4659], ["O", "4a", 0, 0.3274, 0.4297], ["O", "8b", 0.0615, 0.0371, 0.7342], ["O", "8b", 0.0858, 0.4483, 0.1515], ["O", "8b", 0.1543, 0.1722, 0.4522], ["O", "8b", 0.251, 0.484, 0.2635]], "relaxed_in": "r²SCAN", "starting_structure": "a measured one from the Crystallography Open Database"}, "values": {"host_band_gap_eV": 4.25, "stable_charges": [1, 0], "further_charges_may_be_stable": true, "transition_levels": [{"charges": "+1/0", "above_valence_band_eV": null, "below_conduction_band_eV": null}], "formation_energy_with_fermi_level_at_valence_band_top_eV": {"+1": -2.58, "0": null}, "formation_energy_with_fermi_level_in_mid_gap_eV": -0.46, "growth_for_these_energies": {"favours_the_defect": "most", "chemical_potentials_from_elements_at_0_K_eV": {"Bi": 0.0, "Ca": -5.19}, "in_equilibrium_with": ["elemental Bi", "solid Bi₄Ta₂O₁₁ from the Materials Project", "solid BiTaO₄ from the Materials Project"]}, "opposite_growth": {"chemical_potentials_from_elements_at_0_K_eV": {"Bi": -1.68, "Ca": -5.67}, "in_equilibrium_with": ["O₂ gas at 1000 K and 1 bar", "solid Ca₂Ta₂O₇ (structure by analogy)", "solid Ca₄Ta₂O₉ from the Materials Project"], "adds_to_formation_energy_eV": 1.21}, "unpaired_electrons": {"+1": 0, "0": 1}}, "ground_state": {"method": "r²SCAN", "program": "our DFT code", "energy_above_hull_meV_per_atom": 0, "magnetic_order": "none"}, "notes_on_the_results": {"notes": ["Aligned by the mean electrostatic potential, HSE06's valence-band top lies 0.54 eV below r²SCAN's, and its conduction-band bottom 0.28 eV above r²SCAN's, whose gap is 3.43 eV with the supercell's settings. These values leave out spin–orbit coupling, which narrows the ground state's gap by 0.15 eV. Unless it is said below, a deep level stays put while those edges move, so its depth changes by that edge's shift.", "It isn't known whether the defect can turn negative.", "At a charge of +1, it has 8 O at 2.31 to 2.53 Å, where Ca had 8 O at 2.36 to 2.56 Å. At a charge of 0 the defect has the localised electron. 41% of its orbital is on one Ta, with 36% in all on four more Ta, up to 5.4 Å away. The first Ta's 6 bonds to O, of 1.86 to 2.15 Å, change by between −0.02 and +0.11 Å.", "No run was made at a negative charge, since the search stops where PBEsol shows no level of the defect's own for more electrons, so such a state isn't ruled out.", "These further numbers aren't settled. The distortion that traps the electron costs 0.75 eV, so that its light would peak at 3.42 eV.", "At a charge of 0 the electron is loosely trapped. In our tests such ones came out up to 1.1 eV deeper than in HSE06, so that charge's energy and levels aren't settled.", "These numbers aren't settled, and are only for information. With the Fermi level at the valence-band top, the formation energy came out at 1.58 eV at a charge of 0. A localised carrier's energy is from an orbital of the distorted cell without it, and moves with its band edge from r²SCAN to HSE06. Counted from the valence-band top, the runs put the level (+1/0) at 4.16 eV.", "O₂ is taken as no richer than at 1000 K and 1 bar, and all else is at 0 K. With the Fermi level less than 2.58 eV above the valence-band top its energy is below zero, so it would form until it had pushed the Fermi level back.", "The remaining notes are on the crystal's structure and ground state.", "Learned potentials relaxed some other structures of this formula and put them higher, and DFT didn't calculate them, so one may still be lower.", "Without spin–orbit coupling, a wide gap in r²SCAN of an oxide of Bi is typically within about 10% of the measured edge of absorption."]}, "run_times": {"this_property": ["Our DFT code, r²SCAN single point (28 atoms, 36 k-points): 22 s on 4 vCPUs (AMD EPYC).", "Our DFT code, HSE06 single point with band energies (28 atoms, 20 k-points, bands at 2 k-points): 2.3 min on 16 vCPUs (AMD EPYC).", "Our DFT code, r²SCAN single point with band energies (28 atoms, 72 k-points, bands at 4 k-points): 21 s on 16 vCPUs (AMD EPYC).", "Our DFT code, r²SCAN DFPT Γ-point phonons, permittivity and Born charges with their ground state (28 atoms, 36 k-points, further k-points of its own for the field's response): 5.5 min on 4 vCPUs (Intel Xeon 6975P-C).", "Our DFT code, r²SCAN DFPT Γ-point phonons with their ground state (28 atoms, 100 k-points): 2.7 min on 16 vCPUs (AMD EPYC).", "pydefect, finite-size charge corrections, 18 runs: 2 to 3 s each on 4 vCPUs (AMD EPYC), summing to 44 s.", "Its runs, timed or not, include those on the perfect crystal, and any on an element, but not those behind its hull of competing phases."]}}